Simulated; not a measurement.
{"reaction": "WF5(SH) → WF5 + SH", "what": "Loss of SH from pentafluoro(sulfanyl)tungsten as a radical, in the gas", "ligands": {"SH": "sulfanyl"}, "about": "Each species is calculated as one uncharged molecule in vacuum, in its lowest form found, whatever its form in a real solid, liquid or vapour. Molecules are chosen to fill series, and some have never been made.", "series": ["Loss of X from WF5X as a radical, in the gas"], "method": {"program": "The DFT code, in Gaussian basis sets, with all electrons and scalar relativity (X2C).", "structures": "Shapes, conformers and spins were searched with the learned potential OrbMol-v2. The lowest few of each spin were then relaxed in PBE0-D3(BJ), which also gave the harmonic vibrations. That used x2c-TZVPPall on C and H, and the energies' basis on other atoms.", "energies": "Single points on those structures, each with a search for lower electronic states, in x2c-TZVPPall (quadruple zeta from K on) with added diffuse functions, and with no counterpoise correction. Open shells are unrestricted, and so is a singlet where that lowers it. Each species has the spin that is lowest in ωB97M-V, which is the main method. ωB97M(2) is a double hybrid. Its second-order term can fail badly for a partly filled d shell, above all in the first row.", "CCSD(T)": "On restricted Hartree–Fock orbitals, in x2c-TZVPPall, plus MP2's change on going to x2c-QZVPPall with added diffuse functions. Hf to Hg instead have cc-pwCVTZ-PP and cc-pwCVQZ-PP, with core potentials. The valence is correlated, with any shells just under it, and the rest is frozen. It isn't extrapolated to a complete basis.", "thermal_terms": "An ideal gas at 1 bar, of rigid rotors with PBE0-D3(BJ)'s unscaled harmonic vibrations. The entropy of modes under about 100 cm⁻¹ is damped by Grimme's formula. Only one conformer counts, so entropies and free energies of floppy molecules are rough. All the methods share these terms, and the spin–orbit shift.", "charges_and_bond_orders": "Intrinsic charges and spin populations come from the DFT code's own form of intrinsic atomic orbitals, and bond orders are Wiberg–Mayer indices in similar orbitals.", "spin_orbit_coupling": "Its shift is that of self-consistent two-component PBE0, in a triple-zeta basis with spin–orbit core potentials on heavy atoms. A light degenerate radical has its first-order lowering instead, and a free F, Cl or Br atom has its hydride's shift plus that lowering (an atom's from the DFT code's built-in PBE atom)."}, "check_against_measurements": "This reaction counts as unchecked, as the check had too few cases like it. On 30 measured transition metals' bond enthalpies (nearly all to F, Cl or methyl, and none of them to Zr or Hf), ωB97M-V is off by a mean of 18 kJ/mol (4.8%), and passes the marks that were set beforehand.", "check_of_the_search": "Of 139 random reactions that were searched again, with 2.5 times the effort and other random starts, 0 of 263 species and 2 of 32 saddles came out over 4 kJ/mol lower. The largest fall in a barrier was 41 kJ/mol (13%). The reaction enthalpies moved by a mean of 0.1 kJ/mol (0.04%). That leaves out 1 whose repeat hadn't ended.", "products_less_reactants": {"enthalpy_at_298_K_kJ_per_mol": {"ωB97M-V": 215.8, "PBE0-D3(BJ)": 235.1, "r²SCAN-D4": 264.5, "ωB97M(2)": 236.0, "CCSD(T)": 229.4}, "agreement": "The 5 values agree on its sign. They span 49 kJ/mol, or 23% of ωB97M-V's.", "its_parts_kJ_per_mol": {"ωB97M-V electronic energy": 232.6, "spin–orbit shift": -9.5, "PBE0-D3(BJ) zero-point energy": -12.5, "heating to 298 K": 5.2}, "PBE0-D3(BJ)_entropy_at_298_K_J_per_mol_K": 165, "ωB97M-V_Gibbs_energy_at_1_bar_kJ_per_mol": {"298 K": 167, "500 K": 133, "700 K": 101}, "D3(BJ)_dispersion's_part_of_PBE0's_value_kJ_per_mol": 8.5}, "the_broken_bond_in_PBE0-D3(BJ)": {"ligand": "SH", "distances_Å": {"W–S": 2.353}, "bond_order": 1.09, "relaxed_force_constant_N_per_m": 244, "ligand's_intrinsic_charge_e": -0.15, "ligand's_Bader_charge_e": -0.3, "electronic_energy_to_part_the_unrelaxed_fragments_kJ_per_mol": 333, "their_relaxation_afterwards_kJ_per_mol": {"the rest": -81, "the ligand": 0}}, "ceilings_on_the_rate": {"method": "A rough ceiling, as no path was searched: the equilibrium constant, times the rate at which the two products would rejoin if every collision of hard spheres 5 Å across did so, and at most kT/h. A barrier to rejoining, a change of spin or the need to line up makes the real rate lower, perhaps by powers of ten. It's the forward rate alone, in the high-pressure limit, so a small molecule at a reactor's pressure can be far slower, and a surface far faster. The rates aren't checked against measurements, and an error of 10 kJ/mol changes one 8-fold at 300 °C. The methods share their entropies, whose error can be tenfold too, and isn't in the spread.", "200 °C": {"log10_of_the_rate_per_s": {"ωB97M-V": -5.4, "PBE0-D3(BJ)": -7.5, "r²SCAN-D4": -10.7, "ωB97M(2)": -7.6, "CCSD(T)": -6.9}, "spread_across_methods_in_powers_of_ten": 5.4, "in_ωB97M-V": {"set_by": "the products' parting", "ΔH_kJ_per_mol": 215, "log10_of_the_prefactor_of_exp(−ΔH/RT)_per_s": 18.4}}, "300 °C": {"log10_of_the_rate_per_s": {"ωB97M-V": -1.3, "PBE0-D3(BJ)": -3.0, "r²SCAN-D4": -5.7, "ωB97M(2)": -3.1, "CCSD(T)": -2.5}, "spread_across_methods_in_powers_of_ten": 4.4, "in_ωB97M-V": {"set_by": "the products' parting", "ΔH_kJ_per_mol": 215, "log10_of_the_prefactor_of_exp(−ΔH/RT)_per_s": 18.3}}, "400 °C": {"log10_of_the_rate_per_s": {"ωB97M-V": 1.6, "PBE0-D3(BJ)": 0.1, "r²SCAN-D4": -2.2, "ωB97M(2)": 0.0, "CCSD(T)": 0.5}, "spread_across_methods_in_powers_of_ten": 3.8, "in_ωB97M-V": {"set_by": "the products' parting", "ΔH_kJ_per_mol": 214, "log10_of_the_prefactor_of_exp(−ΔH/RT)_per_s": 18.2}}}, "species": [{"species": "WF5(SH)", "name": "pentafluoro(sulfanyl)tungsten", "formula": "HF5SW", "spin": "singlet", "starts_relaxed": {"by the learned potential": 24, "by DFT, until clearly higher": 3}, "in_PBE0-D3(BJ)": {"bonds_to_the_centre": [{"ligand": "F", "count": 2, "distances_Å": {"W–F": 1.842}, "bond_order": 0.79, "relaxed_force_constant_N_per_m": 479, "ligand's_intrinsic_charge_e": -0.43}, {"ligand": "F", "count": 2, "distances_Å": {"W–F": 1.828}, "bond_order": 0.85, "relaxed_force_constant_N_per_m": 478, "ligand's_intrinsic_charge_e": -0.4}, {"ligand": "F", "count": 1, "distances_Å": {"W–F": 1.859}, "bond_order": 0.73, "relaxed_force_constant_N_per_m": 441, "ligand's_intrinsic_charge_e": -0.44}, {"ligand": "SH", "count": 1, "distances_Å": {"W–S": 2.353}, "bond_order": 1.09, "relaxed_force_constant_N_per_m": 244, "ligand's_intrinsic_charge_e": -0.15}], "angles_degrees": {"F–W–F": [84, 90, 91, 94, 97, 168, 169], "F–W–S": [82, 86, 96, 179]}, "centre's_charge_e": {"intrinsic": 2.25, "Bader": 3.32}, "dipole_moment_D": 1.88, "highest_filled_level_eV": -8.86, "orbital_gap_eV": 4.37, "zero_point_energy_kJ_per_mol": 56.6, "entropy_at_298_K_J_per_mol_K": 404, "strongest_harmonic_infrared_bands_[cm⁻¹,km/mol]": [[642, 59], [682, 142], [695, 319], [715, 139], [743, 69]], "atoms_Å": "W 0.000 0.000 0.000; F -0.746 0.427 -1.629; F 1.287 -0.993 -0.834; F 0.846 1.646 -0.175; F -1.459 0.681 0.873; F 0.933 -0.095 1.585; S -1.040 -2.101 0.203; H -2.139 -1.676 0.846"}}, {"species": "WF5", "name": "tungsten pentafluoride", "formula": "F5W", "spin": "doublet", "⟨S²⟩_in_ωB97M-V": 0.752, "starts_relaxed": {"by the learned potential": 16, "by DFT, until clearly higher": 5}, "in_PBE0-D3(BJ)": {"bonds_to_the_centre": [{"ligand": "F", "count": 2, "distances_Å": {"W–F": 1.826}, "bond_order": 0.88, "relaxed_force_constant_N_per_m": 272, "ligand's_intrinsic_charge_e": -0.42}, {"ligand": "F", "count": 2, "distances_Å": {"W–F": 1.882}, "bond_order": 0.73, "relaxed_force_constant_N_per_m": 450, "ligand's_intrinsic_charge_e": -0.5}, {"ligand": "F", "count": 1, "distances_Å": {"W–F": 1.805}, "bond_order": 0.89, "relaxed_force_constant_N_per_m": 545, "ligand's_intrinsic_charge_e": -0.4}], "angles_degrees": {"F–W–F": [90, 109, 125, 126, 179]}, "centre's_charge_e": {"intrinsic": 2.25, "Bader": 3.08}, "centre's_intrinsic_spin_population": 0.84, "dipole_moment_D": 0.73, "highest_filled_level_eV": -6.92, "orbital_gap_eV": 3.11, "zero_point_energy_kJ_per_mol": 27.9, "entropy_at_298_K_J_per_mol_K": 373, "strongest_harmonic_infrared_bands_[cm⁻¹,km/mol]": [[194, 22], [647, 177], [663, 285], [748, 157], [760, 21]], "atoms_Å": "W 0.000 0.000 0.000; F -0.777 -0.632 -1.526; F -0.736 -1.440 0.963; F 1.660 -0.736 0.181; F 0.746 1.425 -0.978; F -0.762 1.170 1.144"}}, {"species": "SH", "name": "sulfanyl radical", "formula": "HS", "smiles": "[SH]", "spin": "doublet", "⟨S²⟩_in_ωB97M-V": 0.753}], "run_times": ["search over shapes, conformers and spins, with the learned potential OrbMol-v2, 3 runs (2 to 8 atoms): 11 to 62 s each on 4 vCPUs (AMD EPYC, Intel Xeon).", "PBE0-D3(BJ) relaxations and vibrations, in the DFT code, 3 runs (2 to 8 atoms): 5 to 1,628 s each on 4 vCPUs (AMD EPYC).", "single points in four functionals, with PBE0's charges and bond orders, in the DFT code, 3 runs (2 to 8 atoms): 8 to 156 s each on 4 vCPUs (AMD EPYC).", "PBE0 single points without and with spin–orbit coupling, in the DFT code, 3 runs (2 to 8 atoms): 4 to 35 s each on 4 vCPUs (AMD EPYC).", "CCSD(T) in a triple-zeta basis, and MP2 in a quadruple-zeta one, in the DFT code, 2 runs (6 to 8 atoms): 140 to 285 s each on 16 vCPUs (AMD EPYC).", "CCSD(T) in a triple-zeta basis, and MP2 in a quadruple-zeta one, in the DFT code (2 atoms): 4 s on 4 vCPUs (AMD EPYC).", "PBE0-D3(BJ) single points of the two unrelaxed fragments, in the DFT code (6 atoms): 25 s on 4 vCPUs (AMD EPYC)."]}